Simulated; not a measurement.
{"formula": "Ta2InB", "space_group": "P6_3/mmc", "property": "electric field gradients and quadrupole couplings", "method": {"name": "r²SCAN", "program": "dft", "known_error": "In our tests on 74 crystals, 83 quadrupole couplings of various elements lay typically 10% from the measured ones, and within 25% four times in five, though small ones can be far off."}, "notes": ["The gradients are for atoms at rest. Vzz is the tensor's principal value of largest size. A coupling is the size of eQVzz/h, for the isotope's tabulated quadrupole moment Q (Stone, IAEA, INDC(NDS)-0833, 2021).", "Spin–orbit coupling is left out, which can move the gradients at and beside Ta and In. In our tests it moved some heavy elements' by next to nothing, and Bi's in Bi₂Se₃ by over half."], "caution": "Some of these results are doubtful; see the notes after them.", "values": {"sites": {"Ta": {"Vzz_1e21_V_per_m2": 13.1, "asymmetry": 0.0, "isotope": "181Ta", "quadrupole_coupling_size_MHz": 1008, "highest_NQR_line_MHz": 216}, "In": {"Vzz_1e21_V_per_m2": -20.7, "asymmetry": 0.0, "Vzz_axis": "along c", "isotope": "115In", "quadrupole_coupling_size_MHz": 386, "highest_NQR_line_MHz": 64.3}, "B": {"Vzz_1e21_V_per_m2": 0.12, "asymmetry": 0.0, "isotope": "11B", "quadrupole_coupling_size_MHz": 0.12, "highest_NQR_line_MHz": 0.06}}}, "structure": {"cell": {"a": 3.209, "c": 14.545}, "sites": [["Ta", "4f", "1/3", "2/3", 0.5849], ["In", "2c", "1/3", "2/3", 0.25], ["B", "2a", 0, 0, 0]], "relaxed_in": "r²SCAN", "starting_structure": "a calculated one from the Open Quantum Materials Database"}, "ground_state": {"method": "r²SCAN", "program": "dft", "energy_above_hull_meV_per_atom": 7, "magnetic_order": "none"}, "notes_on_the_results": {"notes": ["By Löwdin's projections, In's p orbital along the axis of Vzz holds 0.99 electrons, and the two across it 0.66 each on average. These counts move charge from anions to cations, so they compare only between sites with like neighbours, and to about 0.03 electron. In our tests such counts followed large changes of a gradient, but not always those of about 10%.", "At Ta and B, a coarser mesh of k-points may change the gradient by up to a quarter, or by 0.04 × 10²¹ V/m² where it is small."]}, "run_times": {"this_property": ["r²SCAN single point with electric field gradients (8 atoms, 3,750 k-points): 11 s on 16 vCPUs (AMD EPYC).", "r²SCAN single point with electric field gradients (8 atoms, 2,000 k-points): 16 s on 4 vCPUs (AMD EPYC).", "r²SCAN single point (8 atoms, 900 k-points): 14 s on 4 vCPUs (AMD EPYC).", "Together these used 4.9 vCPU-minutes."]}}